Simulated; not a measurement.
{"formula": "K2CdSiO4", "space_group": "Pca2_1", "property": "spin–orbit splittings at the band edges", "method": {"name": "r²SCAN with spin–orbit coupling", "program": "dft", "known_error": "In our tests on 11 semiconductors with no atom heavier than tellurium, r²SCAN's split-off energies were typically 5% under the measured ones (in Carrier and Wei, arXiv:cond-mat/0403409), while its gaps are usually too narrow, and its spin splittings have had only one test against measurement (Sakano et al., arXiv:1205.3005)."}, "notes": ["The bands, and so the gap, were made self-consistent with spin–orbit coupling, with no atom moved.", "Coordinates of k are in the reciprocal axes of the conventional cell.", "The remaining notes are on the crystal's structure and ground state.", "The gap in r²SCAN is typically 20 to 30% too narrow, by our tests."], "structure": {"cell": {"a": 11.236, "b": 5.611, "c": 15.979}, "sites": [["K", "4a", 0.0089, 0.0162, 0], ["K", "4a", 0.0145, 0.5009, 0.3814], ["K", "4a", 0.2345, 0.5591, 0.7562], ["K", "4a", 0.2417, 0.0433, 0.6219], ["Cd", "4a", 0.0123, 0.5151, 0.1301], ["Cd", "4a", 0.243, 0.0413, 0.8776], ["Si", "4a", 0.0105, 0.0255, 0.251], ["Si", "4a", 0.233, 0.5195, 0.5093], ["O", "4a", -0.0068, 0.2649, 0.742], ["O", "4a", 0.0292, 0.8533, 0.6615], ["O", "4a", 0.0786, 0.8934, 0.8272], ["O", "4a", 0.1104, 0.3723, 0.5321], ["O", "4a", 0.1452, 0.1262, 0.2726], ["O", "4a", 0.184, 0.3454, 0.9509], ["O", "4a", 0.194, 0.7638, 0.4605], ["O", "4a", 0.1963, 0.5832, 0.0959]], "relaxed_in": "r²SCAN", "starting_structure": "a calculated one from the Materials Project"}, "values": {"r²SCAN_gap_without_the_coupling_eV": 3.33, "r²SCAN_gap_with_the_coupling_eV": 3.33, "valence_top_at": "zone-boundary point k = (0, 0.5, 0)", "conduction_bottom_at": "Γ", "valence_spin_splitting_meV": 0, "valence_spin_splitting_coefficient_α_eV_Å": "under 0.05", "conduction_spin_splitting_meV": 0, "conduction_spin_splitting_coefficient_α_eV_Å": "under 0.05"}, "ground_state": {"method": "r²SCAN", "program": "dft", "energy_above_hull_meV_per_atom": 1, "magnetic_order": "none"}, "notes_on_the_results": {"notes": ["Without the coupling, neither edge is a threefold level that lies clear of the other bands, so no split-off energy is given.", "Spins at the valence edge: the band's two branches lie within 1 meV of each other. Near the zone-boundary point k = (0, 0.5, 0) they have no splitting that is linear in k, or one with a coefficient under 0.05 eV Å. The fit gives about 0.007, which is too small to be resolved here.", "Spins at the conduction edge: the band's two branches lie within 1 meV of each other. Near Γ they have no splitting that is linear in k, or one with a coefficient under 0.05 eV Å."]}, "run_times": {"this_property": ["r²SCAN+SOC single point with band energies (64 atoms, 8 k-points, with a search for the band edges over many further k-points): 8.1 min on 16 vCPUs (AMD EPYC)."]}}